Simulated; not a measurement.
{"formula": "Sm4O4Se3", "space_group": "Amm2", "property": "band gap under pressure", "method": {"name": "r²SCAN, from cells of slightly less and more volume with the shape and atoms relaxed, at 0 K", "program": "our DFT code", "known_error": "In our tests of r²SCAN on nine mostly stiff crystals without moments, the gap's dE/d ln V was on average 1.0 eV from the measured one and its dE/dP 7 meV per GPa, though a soft crystal's error per GPa can be many times that; none of those tests used our PAW files with 4f in the core."}, "notes": ["With 4f held in the core, the band edges are those of the other electrons, and the real crystal may have a 4f level between them.", "The remaining notes are on the crystal's structure and ground state.", "Sm is calculated as trivalent, with its 4f electrons held in the core, so their moment and levels are left out. Its PAW file is pslibrary's, regenerated with an added f projector that was set by agreement with VASP.", "Sm's empty 4f level may really lie below the conduction band, and narrow the gap.", "The gap in r²SCAN is typically 20 to 30% too narrow, by our tests."], "structure": {"cell": {"a": 8.408, "b": 3.945, "c": 12.737}, "sites": [["Sm", "2a", 0, 0, 0], ["Sm", "2b", 0.5, 0, 0.0168], ["Sm", "4c", 0.2369, 0, 0.6807], ["O", "2a", 0, 0, 0.5871], ["O", "2b", 0.5, 0, 0.6145], ["O", "4c", 0.2442, 0, 0.0854], ["Se", "2a", 0, 0, 0.3108], ["Se", "4c", 0.3531, 0, 0.3539]], "relaxed_in": "r²SCAN", "starting_structure": "a measured one from the Crystallography Open Database"}, "values": {"gap_slope_with_pressure_meV_per_GPa": 13.8, "gap_slope_with_log_volume_eV": -1.27, "least_direct_gap_slope_with_log_volume_eV": -1.27, "hydrostatic_bulk_modulus_GPa": 91.5}, "ground_state": {"method": "r²SCAN", "program": "our DFT code", "energy_above_hull_meV_per_atom": 0, "band_gap_eV": 1.66, "magnetic_order_without_4f_moments": "none"}, "notes_on_the_results": {"notes": ["With 2% less and more volume (steps of 0.02 in ln V), and the shape and atoms relaxed, the pressure changes by +1.91 and −1.75 GPa, which is a bulk modulus of 91.5 GPa. Each 1% of volume changes a by 0.32%, b by 0.25% and c by 0.44%.", "The r²SCAN gap changes by +26 meV when squeezed and by −25 meV when stretched, so dE/d ln V is −1.27 eV and dE/dP is 13.8 meV per GPa.", "The gap stays direct, so the least direct gap has nearly the same slope."]}, "run_times": {"this_property": ["Our DFT code, r²SCAN relaxation in a fixed cell, 6 runs (11 atoms, 240 k-points): from 21 s (3 steps) to 36 s (5 steps) on 16 vCPUs (AMD EPYC), summing to 2.9 min.", "Our DFT code, r²SCAN single point with band energies, 3 runs (11 atoms, 48 k-points, bands at 28 k-points): 22 to 23 s each on 4 vCPUs (AMD EPYC), summing to 68 s.", "Together these used 50 vCPU-minutes."]}}